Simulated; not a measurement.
{"material": "amorphous Ti₀.₇Hf₀.₃O₂ on InSb", "family": "amorphous insulators on silicon, germanium and other cubic channels", "design": {"channel": "InSb", "host": "Ti", "guest": "Hf", "share": 0.3, "nitrogen": 0}, "what": "one periodic stack of amorphous Ti₀.₇Hf₀.₃O₂ and InSb(001), with two interfaces", "formula": "Hf18In48Ti42O132Sb40", "method": "A stack is periodic, with two abrupt interfaces on InSb(001), and has no native oxide, interlayer, hydrogen or fixed charge. Both of the channel's faces end in In. The insulator has just enough extra anions to take the electrons of the faces' cut bonds. The insulator was melted and quenched between the faces by the learned potential PET-MAD, with every mass set to 25 u, under restraints that keep the channel whole, its back bonds free of anions, the anions apart and the film unpolarised. Then r²SCAN relaxed it for up to about eight steps at one k-point, with the channel's inner planes held, and lined up the two sides by the potentials at their atoms. The insulator's edges are medians over 6 cells of the glass alone, which PET-MAD quenched and r²SCAN relaxed. They are from PBE0 with 1/ε∞ of exact exchange, in one snapshot of PET-MAD's zero-point and 300 K vibrations. The channel's edges are HSE06's at r²SCAN's lattice, with the valence edge raised as spin–orbit coupling raises r²SCAN's. The code is our DFT code, but for the channel's lattice and spin–orbit shift and the glass's ε∞, which are VASP's.", "check_against_measurements": {"summary": "This method failed its check, against internal photoemission from one group on 12 channels and photoemission from seven groups on silicon. Between channels, a change in the insulator's conduction edge over the channel's valence edge was 0.68 eV off (root mean square), where 0.5 was allowed and predicting no change gives 0.70. A change of insulator was 0.69 eV off for electrons, against 0.64, and 0.87 for holes, against 0.92. Without silica, both were about twice as far off as predicting no change. Against internal photoemission, the conduction edges of insulators other than silica lay 0.5 eV too low on silicon, on average, and 0.5 eV too high on germanium. Barriers for holes were 0.7 eV too high on average, and Al₂O₃'s and HfO₂'s on silicon 0.9 to 2.3 eV too high. Nine of the alloy channels weren't compared, SiGe among them. The channel's gap, which the barrier for electrons subtracts, is unchecked, as are the density, the permittivity and the bonds.", "properties": {}}, "caveats": ["The potential feels no long-range field, and it sets where the ions near the interface end up, and so the interface's dipole. Melting eight pairs again in r²SCAN moved their mean barriers by up to 0.7 eV, and the standard errors leave that out.", "A stack has a gap if r²SCAN gives it over 0.3 eV at its one k-point. The others are averaged in, and the mean is unsound if they are the majority.", "By our own rule, a cell is partly crystallised if its cations' strongest Bragg peak is over half a perfect crystal's. Glassy ones have 0.15 to 0.4 of it, and some lie between.", "The hybrid's gaps of these glasses can miss those of real films by about 2 eV either way. Silica's is 9.9 eV against a measured 8.9 (Afanas'ev and Stesmans, 2000)."], "caution": "Some of these results are doubtful; see the notes after them.", "this_stack": {"electron_barrier_ev": 2.092, "hole_barrier_ev": 2.808, "r2scan_gap_at_one_k_point_ev": 0.958}, "mean_of_all_stacks": {"electron_barrier_ev": 1.978, "hole_barrier_ev": 2.922, "percent_with_a_gap": 100.0}, "partly_crystallised": false, "strongest_bragg_peak_of_the_cations": 0.251, "mean_atom_of_the_channel_faces": {"bonds_to_insulator_anions": 2.5, "bonds_to_insulator_cations": 0.312, "bonds_along_the_face": 0.0, "share_with_under_four_bonds": 0.062}, "largest_force_left_ev_angstrom": 0.084, "quench_ps": 13.8, "structure_from_learned_potential": {"lattice_angstrom": [[13.113, 0.0, 0.0], [0.0, 13.113, 0.0], [0.0, 0.0, 33.654]], "sites_fractional": [["In", 0.0322, 0.0358, 0.4832], ["In", 0.2487, 0.243, 0.4722], ["In", 0.9634, 0.477, 0.4757], ["In", 0.252, 0.75, 0.4746], ["In", 0.5005, 0.9908, 0.4808], ["In", 0.7644, 0.2719, 0.4932], ["In", 0.5352, 0.5122, 0.5006], ["In", 0.7287, 0.7097, 0.4968], ["Sb", 0.1145, 0.3718, 0.433], ["Sb", 0.3841, 0.1182, 0.43], ["Sb", 0.1145, 0.8779, 0.4355], ["Sb", 0.3862, 0.6097, 0.442], ["Sb", 0.623, 0.377, 0.4423], ["Sb", 0.8718, 0.1311, 0.4405], ["Sb", 0.6385, 0.8646, 0.4402], ["Sb", 0.86, 0.6297, 0.436], ["In", 0.9933, 0.2441, 0.3872], ["In", 0.2484, 0.9972, 0.3876], ["In", 0.9953, 0.7472, 0.3881], ["In", 0.2514, 0.5014, 0.3905], ["In", 0.5044, 0.255, 0.3887], ["In", 0.749, 0.9996, 0.3908], ["In", 0.5003, 0.7491, 0.3918], ["In", 0.7431, 0.4946, 0.3891], ["Sb", 0.125, 0.125, 0.3409], ["Sb", 0.375, 0.375, 0.3409], ["Sb", 0.125, 0.625, 0.3409], ["Sb", 0.375, 0.875, 0.3409], ["Sb", 0.625, 0.125, 0.3409], ["Sb", 0.875, 0.375, 0.3409], ["Sb", 0.625, 0.625, 0.3409], ["Sb", 0.875, 0.875, 0.3409], ["In", 0.0, 0.0, 0.2922], ["In", 0.25, 0.25, 0.2922], ["In", 0.0, 0.5, 0.2922], ["In", 0.25, 0.75, 0.2922], ["In", 0.5, 0.0, 0.2922], ["In", 0.75, 0.25, 0.2922], ["In", 0.5, 0.5, 0.2922], ["In", 0.75, 0.75, 0.2922], ["Sb", 0.125, 0.375, 0.2435], ["Sb", 0.375, 0.125, 0.2435], ["Sb", 0.125, 0.875, 0.2435], ["Sb", 0.375, 0.625, 0.2435], ["Sb", 0.625, 0.375, 0.2435], ["Sb", 0.875, 0.125, 0.2435], ["Sb", 0.625, 0.875, 0.2435], ["Sb", 0.875, 0.625, 0.2435], ["In", 0.0, 0.25, 0.1948], ["In", 0.25, 0.0, 0.1948], ["In", 0.0, 0.75, 0.1948], ["In", 0.25, 0.5, 0.1948], ["In", 0.5, 0.25, 0.1948], ["In", 0.75, 0.0, 0.1948], ["In", 0.5, 0.75, 0.1948], ["In", 0.75, 0.5, 0.1948], ["Sb", 0.125, 0.125, 0.1461], ["Sb", 0.375, 0.375, 0.1461], ["Sb", 0.125, 0.625, 0.1461], ["Sb", 0.375, 0.875, 0.1461], ["Sb", 0.625, 0.125, 0.1461], ["Sb", 0.875, 0.375, 0.1461], ["Sb", 0.625, 0.625, 0.1461], ["Sb", 0.875, 0.875, 0.1461], ["In", 0.9938, 0.009, 0.0957], ["In", 0.2488, 0.2492, 0.0985], ["In", 0.9999, 0.4997, 0.0989], ["In", 0.2547, 0.7466, 0.0986], ["In", 0.5086, 0.9985, 0.0952], ["In", 0.7638, 0.2383, 0.0934], ["In", 0.5011, 0.5017, 0.0965], ["In", 0.7421, 0.762, 0.0937], ["Sb", 0.126, 0.3763, 0.0517], ["Sb", 0.3861, 0.1382, 0.0498], ["Sb", 0.1352, 0.8805, 0.0527], ["Sb", 0.3876, 0.6384, 0.0494], ["Sb", 0.6326, 0.3786, 0.0484], ["Sb", 0.8745, 0.1119, 0.0389], ["Sb", 0.6303, 0.8932, 0.0376], ["Sb", 0.8713, 0.6237, 0.0525], ["In", 0.9899, 0.2726, 0.0011], ["In", 0.2972, 0.976, 0.01], ["In", 0.0274, 0.7254, 0.0139], ["In", 0.2493, 0.5108, 0.0094], ["In", 0.4778, 0.2919, 0.0016], ["In", 0.723, 0.9903, 0.9624], ["In", 0.5084, 0.7558, 0.9906], ["In", 0.7351, 0.523, 0.0001], ["O", 0.3856, 0.8724, 0.9754], ["O", 0.7349, 0.1493, 0.9637], ["O", 0.8645, 0.5268, 0.6749], ["Ti", 0.2348, 0.0713, 0.905], ["O", 0.3909, 0.6006, 0.8816], ["O", 0.2361, 0.7964, 0.5305], ["O", 0.3941, 0.4167, 0.9823], ["O", 0.0472, 0.4477, 0.8168], ["Ti", 0.4071, 0.3208, 0.5285], ["Ti", 0.7169, 0.3689, 0.7731], ["Ti", 0.5019, 0.9367, 0.888], ["O", 0.9707, 0.9608, 0.9335], ["O", 0.9529, 0.0397, 0.842], ["Ti", 0.7513, 0.1781, 0.701], ["Ti", 0.6763, 0.0618, 0.8699], ["O", 0.2742, 0.6092, 0.6581], ["Ti", 0.1771, 0.3855, 0.803], ["O", 0.6691, 0.0877, 0.7241], ["Hf", 0.247, 0.0795, 0.5459], ["Ti", 0.356, 0.5172, 0.8403], ["Ti", 0.4523, 0.2208, 0.6252], ["Ti", 0.5409, 0.7585, 0.5497], ["O", 0.5468, 0.2915, 0.5955], ["O", 0.4619, 0.2557, 0.8622], ["O", 0.7584, 0.5484, 0.9377], ["O", 0.4694, 0.6732, 0.5787], ["O", 0.2765, 0.1925, 0.9221], ["Ti", 0.9332, 0.0551, 0.8969], ["Hf", 0.397, 0.1898, 0.729], ["Hf", 0.117, 0.8375, 0.8497], ["O", 0.5394, 0.027, 0.8464], ["O", 0.2655, 0.1337, 0.8467], ["Ti", 0.2948, 0.8651, 0.9305], ["Ti", 0.1861, 0.2779, 0.6039], ["Ti", 0.401, 0.0758, 0.8335], ["Ti", 0.3996, 0.6402, 0.6282], ["O", 0.5452, 0.4403, 0.9031], ["O", 0.4865, 0.1025, 0.5959], ["O", 0.1165, 0.8147, 0.6108], ["Ti", 0.5703, 0.291, 0.9015], ["O", 0.3736, 0.3605, 0.4816], ["O", 0.2605, 0.2344, 0.7109], ["O", 0.2339, 0.07, 0.7498], ["O", 0.7331, 0.551, 0.6087], ["O", 0.9222, 0.3875, 0.8806], ["Ti", 0.0882, 0.5624, 0.8514], ["Ti", 0.6852, 0.491, 0.8971], ["O", 0.0365, 0.695, 0.6556], ["O", 0.6058, 0.9077, 0.7708], ["Ti", 0.8904, 0.4565, 0.8379], ["O", 0.7969, 0.8419, 0.9532], ["Hf", 0.4994, 0.7065, 0.8907], ["O", 0.653, 0.4851, 0.7688], ["O", 0.0233, 0.1044, 0.7702], ["Ti", 0.7937, 0.2547, 0.9403], ["Ti", 0.7601, 0.6936, 0.5954], ["Ti", 0.565, 0.8158, 0.6462], ["O", 0.4654, 0.7255, 0.66], ["Ti", 0.7768, 0.4414, 0.649], ["O", 0.1523, 0.2445, 0.7869], ["O", 0.3225, 0.9604, 0.5863], ["O", 0.0976, 0.519, 0.6889], ["O", 0.8769, 0.9618, 0.7592], ["O", 0.7545, 0.479, 0.8503], ["O", 0.2405, 0.9986, 0.9518], ["O", 0.9386, 0.5956, 0.8422], ["O", 0.2044, 0.9142, 0.8876], ["Ti", 0.4837, 0.4107, 0.6933], ["O", 0.4008, 0.8267, 0.8957], ["Ti", 0.1526, 0.1783, 0.7353], ["O", 0.2893, 0.7398, 0.6059], ["Hf", 0.9874, 0.2292, 0.673], ["O", 0.1722, 0.1058, 0.4946], ["O", 0.3425, 0.4248, 0.8882], ["O", 0.2007, 0.4281, 0.7546], ["Ti", 0.8022, 0.4855, 0.5569], ["O", 0.8521, 0.332, 0.9765], ["Ti", 0.9787, 0.8316, 0.6316], ["O", 0.2937, 0.2338, 0.5364], ["Ti", 0.6402, 0.8084, 0.8055], ["O", 0.4549, 0.0519, 0.72], ["O", 0.3201, 0.3587, 0.8178], ["O", 0.6645, 0.6674, 0.988], ["O", 0.5942, 0.699, 0.7802], ["O", 0.6287, 0.2985, 0.8039], ["O", 0.9583, 0.897, 0.6774], ["O", 0.9621, 0.0796, 0.5353], ["Ti", 0.0201, 0.0589, 0.5813], ["Ti", 0.9496, 0.2577, 0.7796], ["Ti", 0.8611, 0.0512, 0.7984], ["O", 0.4225, 0.1725, 0.7895], ["Ti", 0.3067, 0.7028, 0.7727], ["O", 0.8582, 0.3148, 0.6556], ["O", 0.978, 0.6764, 0.7331], ["Ti", 0.1693, 0.6787, 0.6301], ["O", 0.8462, 0.4046, 0.5114], ["Ti", 0.225, 0.8526, 0.5774], ["O", 0.2203, 0.5322, 0.8269], ["Hf", 0.2427, 0.9281, 0.7718], ["O", 0.4676, 0.3293, 0.7433], ["Hf", 0.5862, 0.4457, 0.5973], ["O", 0.5714, 0.6692, 0.5052], ["Ti", 0.0739, 0.7502, 0.7588], ["O", 0.7268, 0.3039, 0.7236], ["O", 0.8372, 0.1797, 0.7748], ["O", 0.0687, 0.3001, 0.9496], ["O", 0.0933, 0.1171, 0.8885], ["O", 0.4733, 0.5168, 0.6274], ["O", 0.4724, 0.244, 0.6768], ["O", 0.7044, 0.3502, 0.9163], ["O", 0.1266, 0.6915, 0.8732], ["O", 0.9424, 0.1629, 0.6126], ["O", 0.6061, 0.9946, 0.9157], ["Ti", 0.9227, 0.828, 0.9258], ["O", 0.4709, 0.6408, 0.9467], ["O", 0.2634, 0.5469, 0.9477], ["Ti", 0.585, 0.165, 0.5562], ["O", 0.1344, 0.5924, 0.5931], ["O", 0.5205, 0.2343, 0.5186], ["Hf", 0.1401, 0.633, 0.9353], ["O", 0.8372, 0.7261, 0.8954], ["O", 0.4614, 0.4399, 0.5498], ["O", 0.1481, 0.1494, 0.5868], ["O", 0.6862, 0.7698, 0.5555], ["O", 0.9636, 0.9448, 0.6003], ["O", 0.6547, 0.4755, 0.5434], ["O", 0.1395, 0.9703, 0.8157], ["O", 0.7422, 0.0273, 0.8233], ["Hf", 0.3036, 0.2832, 0.8755], ["O", 0.9693, 0.8411, 0.8714], ["O", 0.6404, 0.4179, 0.6564], ["O", 0.3654, 0.5964, 0.7414], ["O", 0.5276, 0.872, 0.5971], ["Hf", 0.8025, 0.2265, 0.6077], ["O", 0.3525, 0.4323, 0.6881], ["O", 0.0084, 0.7393, 0.9495], ["O", 0.1123, 0.6029, 0.9927], ["O", 0.2263, 0.7569, 0.9426], ["O", 0.9075, 0.1909, 0.9123], ["O", 0.584, 0.7965, 0.9304], ["O", 0.3287, 0.2661, 0.6135], ["O", 0.1416, 0.3753, 0.5704], ["O", 0.8614, 0.3783, 0.7899], ["O", 0.3827, 0.0369, 0.5229], ["O", 0.5619, 0.8237, 0.8518], ["Hf", 0.2449, 0.5264, 0.7126], ["O", 0.6621, 0.1912, 0.8788], ["O", 0.1385, 0.9713, 0.5575], ["O", 0.8817, 0.1208, 0.6962], ["O", 0.2034, 0.7863, 0.8018], ["O", 0.5166, 0.2463, 0.9443], ["O", 0.8758, 0.7515, 0.6093], ["O", 0.5793, 0.0379, 0.5351], ["O", 0.3382, 0.8195, 0.7487], ["O", 0.7119, 0.1689, 0.6468], ["O", 0.3991, 0.6485, 0.8102], ["Ti", 0.5754, 0.9868, 0.7277], ["Hf", 0.0326, 0.2871, 0.8952], ["O", 0.0598, 0.5313, 0.518], ["O", 0.8088, 0.6194, 0.5418], ["O", 0.4712, 0.8637, 0.5254], ["O", 0.6748, 0.7429, 0.6342], ["O", 0.015, 0.2792, 0.7287], ["O", 0.7558, 0.3715, 0.5955], ["Hf", 0.9859, 0.9971, 0.7203], ["O", 0.0892, 0.5131, 0.8992], ["O", 0.9301, 0.4754, 0.5827], ["O", 0.0987, 0.884, 0.74], ["Hf", 0.1037, 0.1208, 0.8252], ["O", 0.1066, 0.294, 0.6456], ["Hf", 0.4797, 0.3158, 0.8046], ["O", 0.7786, 0.777, 0.8175], ["Hf", 0.7126, 0.7106, 0.9347], ["Ti", 0.4564, 0.972, 0.567], ["Ti", 0.8902, 0.7359, 0.8434], ["O", 0.797, 0.0202, 0.8998], ["O", 0.3847, 0.0228, 0.8897], ["Hf", 0.5167, 0.5736, 0.7692], ["O", 0.7255, 0.1996, 0.552], ["Hf", 0.4072, 0.5043, 0.9341], ["O", 0.1818, 0.6589, 0.7448], ["O", 0.0793, 0.1081, 0.6925], ["Ti", 0.9864, 0.5939, 0.6893], ["O", 0.5906, 0.9092, 0.6834], ["O", 0.9885, 0.2329, 0.8307], ["Ti", 0.0627, 0.4916, 0.5679], ["O", 0.5283, 0.5241, 0.7127], ["O", 0.1592, 0.3152, 0.8623], ["O", 0.0078, 0.7634, 0.8066], ["O", 0.3613, 0.9713, 0.8069], ["O", 0.4774, 0.472, 0.813], ["O", 0.6349, 0.6304, 0.8879]]}, "structure_after_r2scan": {"lattice_angstrom": [[13.113, 0.0, 0.0], [0.0, 13.113, 0.0], [0.0, 0.0, 33.654]], "sites_fractional": [["In", 0.0272, 0.0335, 0.4831], ["In", 0.246, 0.237, 0.4738], ["In", 0.9608, 0.4709, 0.4769], ["In", 0.255, 0.7498, 0.4764], ["In", 0.4946, 0.9863, 0.4813], ["In", 0.7604, 0.2672, 0.4934], ["In", 0.5292, 0.5058, 0.5002], ["In", 0.7268, 0.7068, 0.4981], ["Sb", 0.1141, 0.3689, 0.4349], ["Sb", 0.3816, 0.1165, 0.4305], ["Sb", 0.116, 0.8751, 0.4373], ["Sb", 0.3848, 0.6081, 0.4429], ["Sb", 0.6226, 0.3747, 0.4426], ["Sb", 0.8694, 0.1303, 0.4408], ["Sb", 0.6367, 0.8621, 0.4423], ["Sb", 0.8599, 0.6267, 0.4378], ["In", 0.9927, 0.2437, 0.3874], ["In", 0.2459, 0.995, 0.3874], ["In", 0.9944, 0.7459, 0.3888], ["In", 0.2495, 0.5001, 0.3907], ["In", 0.5037, 0.2539, 0.3889], ["In", 0.7468, 0.9968, 0.391], ["In", 0.499, 0.7476, 0.3919], ["In", 0.743, 0.494, 0.3892], ["Sb", 0.125, 0.125, 0.3409], ["Sb", 0.375, 0.375, 0.3409], ["Sb", 0.125, 0.625, 0.3409], ["Sb", 0.375, 0.875, 0.3409], ["Sb", 0.625, 0.125, 0.3409], ["Sb", 0.875, 0.375, 0.3409], ["Sb", 0.625, 0.625, 0.3409], ["Sb", 0.875, 0.875, 0.3409], ["In", 0.0, 0.0, 0.2922], ["In", 0.25, 0.25, 0.2922], ["In", 0.0, 0.5, 0.2922], ["In", 0.25, 0.75, 0.2922], ["In", 0.5, 0.0, 0.2922], ["In", 0.75, 0.25, 0.2922], ["In", 0.5, 0.5, 0.2922], ["In", 0.75, 0.75, 0.2922], ["Sb", 0.125, 0.375, 0.2435], ["Sb", 0.375, 0.125, 0.2435], ["Sb", 0.125, 0.875, 0.2435], ["Sb", 0.375, 0.625, 0.2435], ["Sb", 0.625, 0.375, 0.2435], ["Sb", 0.875, 0.125, 0.2435], ["Sb", 0.625, 0.875, 0.2435], ["Sb", 0.875, 0.625, 0.2435], ["In", 0.0, 0.25, 0.1948], ["In", 0.25, 0.0, 0.1948], ["In", 0.0, 0.75, 0.1948], ["In", 0.25, 0.5, 0.1948], ["In", 0.5, 0.25, 0.1948], ["In", 0.75, 0.0, 0.1948], ["In", 0.5, 0.75, 0.1948], ["In", 0.75, 0.5, 0.1948], ["Sb", 0.125, 0.125, 0.1461], ["Sb", 0.375, 0.375, 0.1461], ["Sb", 0.125, 0.625, 0.1461], ["Sb", 0.375, 0.875, 0.1461], ["Sb", 0.625, 0.125, 0.1461], ["Sb", 0.875, 0.375, 0.1461], ["Sb", 0.625, 0.625, 0.1461], ["Sb", 0.875, 0.875, 0.1461], ["In", 0.9942, 0.0079, 0.0969], ["In", 0.2457, 0.2511, 0.0987], ["In", 0.0023, 0.4969, 0.0989], ["In", 0.2527, 0.7481, 0.0991], ["In", 0.5072, 0.9994, 0.0954], ["In", 0.7649, 0.2346, 0.0944], ["In", 0.5024, 0.4988, 0.0972], ["In", 0.7403, 0.7624, 0.0943], ["Sb", 0.1177, 0.3672, 0.05], ["Sb", 0.3805, 0.1353, 0.0505], ["Sb", 0.132, 0.8803, 0.0528], ["Sb", 0.3824, 0.6323, 0.0514], ["Sb", 0.6293, 0.3697, 0.0497], ["Sb", 0.8651, 0.0982, 0.0413], ["Sb", 0.6236, 0.8875, 0.0388], ["Sb", 0.8695, 0.6219, 0.0545], ["In", 0.9812, 0.2517, 0.002], ["In", 0.2916, 0.9752, 0.0099], ["In", 0.0249, 0.7236, 0.016], ["In", 0.2457, 0.5046, 0.0121], ["In", 0.4725, 0.2861, 0.0029], ["In", 0.7068, 0.974, 0.9625], ["In", 0.4983, 0.7489, 0.9937], ["In", 0.7291, 0.519, 0.0057], ["O", 0.3774, 0.868, 0.9775], ["O", 0.7234, 0.1323, 0.9657], ["O", 0.8563, 0.5191, 0.6756], ["Ti", 0.2241, 0.0634, 0.9046], ["O", 0.3922, 0.591, 0.8825], ["O", 0.2318, 0.7882, 0.5335], ["O", 0.3905, 0.4125, 0.9852], ["O", 0.0346, 0.4399, 0.8192], ["Ti", 0.4047, 0.3155, 0.5295], ["Ti", 0.7056, 0.3531, 0.7735], ["Ti", 0.4858, 0.9326, 0.8864], ["O", 0.959, 0.9509, 0.9343], ["O", 0.9384, 0.0261, 0.842], ["Ti", 0.74, 0.1659, 0.6993], ["Ti", 0.663, 0.0515, 0.8698], ["O", 0.2669, 0.5996, 0.6596], ["Ti", 0.1642, 0.3795, 0.8052], ["O", 0.6625, 0.0731, 0.7237], ["Hf", 0.2429, 0.0738, 0.5473], ["Ti", 0.3464, 0.5095, 0.8419], ["Ti", 0.4479, 0.2132, 0.6252], ["Ti", 0.538, 0.7484, 0.5512], ["O", 0.5403, 0.285, 0.5954], ["O", 0.4517, 0.2485, 0.8634], ["O", 0.7498, 0.5361, 0.9432], ["O", 0.4735, 0.6583, 0.5828], ["O", 0.265, 0.1841, 0.9219], ["Ti", 0.9158, 0.0394, 0.8963], ["Hf", 0.4017, 0.1916, 0.7281], ["Hf", 0.1067, 0.8235, 0.852], ["O", 0.5262, 0.0224, 0.8454], ["O", 0.2537, 0.1272, 0.846], ["Ti", 0.285, 0.8561, 0.9323], ["Ti", 0.1795, 0.2694, 0.6075], ["Ti", 0.3868, 0.0704, 0.8316], ["Ti", 0.3919, 0.632, 0.6292], ["O", 0.5359, 0.4296, 0.9074], ["O", 0.4819, 0.0947, 0.5967], ["O", 0.1143, 0.8086, 0.6137], ["Ti", 0.5591, 0.2811, 0.903], ["O", 0.3685, 0.3577, 0.4834], ["O", 0.2585, 0.2154, 0.7144], ["O", 0.1972, 0.0622, 0.7599], ["O", 0.7238, 0.5443, 0.6089], ["O", 0.9143, 0.3739, 0.8825], ["Ti", 0.0761, 0.5518, 0.8554], ["Ti", 0.6772, 0.4792, 0.902], ["O", 0.0332, 0.6901, 0.6583], ["O", 0.595, 0.8963, 0.7722], ["Ti", 0.8792, 0.4441, 0.8406], ["O", 0.7907, 0.8292, 0.9576], ["Hf", 0.4956, 0.6999, 0.8947], ["O", 0.6408, 0.4699, 0.7703], ["O", 0.9997, 0.0951, 0.772], ["Ti", 0.7816, 0.2369, 0.9411], ["Ti", 0.7541, 0.6861, 0.5965], ["Ti", 0.5568, 0.8027, 0.647], ["O", 0.4569, 0.7122, 0.6624], ["Ti", 0.7718, 0.4346, 0.648], ["O", 0.1333, 0.2404, 0.7877], ["O", 0.3195, 0.9532, 0.5886], ["O", 0.0868, 0.5097, 0.6901], ["O", 0.8629, 0.9506, 0.7589], ["O", 0.746, 0.4695, 0.8554], ["O", 0.2326, 0.9919, 0.9522], ["O", 0.9261, 0.5844, 0.8467], ["O", 0.194, 0.8999, 0.8899], ["Ti", 0.4785, 0.4194, 0.6858], ["O", 0.3941, 0.8198, 0.8984], ["Ti", 0.1413, 0.1738, 0.7364], ["O", 0.2871, 0.7304, 0.6082], ["Hf", 0.9775, 0.2178, 0.6734], ["O", 0.1665, 0.1023, 0.4974], ["O", 0.3316, 0.4172, 0.8906], ["O", 0.1904, 0.4219, 0.7566], ["Ti", 0.7958, 0.4788, 0.5568], ["O", 0.8435, 0.3091, 0.9778], ["Ti", 0.9736, 0.8231, 0.6327], ["O", 0.2935, 0.2268, 0.5387], ["Ti", 0.6296, 0.7973, 0.8073], ["O", 0.4497, 0.0472, 0.7231], ["O", 0.3098, 0.3522, 0.819], ["O", 0.6556, 0.6592, 0.9935], ["O", 0.5815, 0.6852, 0.7844], ["O", 0.6209, 0.2863, 0.8066], ["O", 0.9486, 0.886, 0.6785], ["O", 0.9595, 0.0721, 0.5367], ["Ti", 0.0169, 0.0509, 0.5825], ["Ti", 0.9375, 0.2466, 0.7811], ["Ti", 0.8495, 0.0423, 0.7979], ["O", 0.4118, 0.167, 0.7894], ["Ti", 0.2949, 0.6935, 0.7722], ["O", 0.8507, 0.3062, 0.6554], ["O", 0.9655, 0.6624, 0.7348], ["Ti", 0.1638, 0.6714, 0.6319], ["O", 0.8444, 0.3974, 0.5133], ["Ti", 0.2208, 0.8476, 0.5795], ["O", 0.2075, 0.5205, 0.8312], ["Hf", 0.2259, 0.9158, 0.774], ["O", 0.4659, 0.3252, 0.7452], ["Hf", 0.5821, 0.4388, 0.5964], ["O", 0.5706, 0.6613, 0.5081], ["Ti", 0.0606, 0.7364, 0.7604], ["O", 0.7157, 0.288, 0.7238], ["O", 0.8216, 0.1726, 0.7776], ["O", 0.0572, 0.2741, 0.9499], ["O", 0.0834, 0.106, 0.8868], ["O", 0.4658, 0.4974, 0.6326], ["O", 0.474, 0.2414, 0.6761], ["O", 0.6932, 0.3387, 0.9202], ["O", 0.1187, 0.6801, 0.8768], ["O", 0.9367, 0.1541, 0.6142], ["O", 0.5891, 0.9844, 0.9155], ["Ti", 0.9133, 0.8172, 0.928], ["O", 0.4593, 0.6346, 0.9498], ["O", 0.2557, 0.5387, 0.95], ["Ti", 0.5802, 0.1569, 0.5565], ["O", 0.1249, 0.5838, 0.596], ["O", 0.5159, 0.2265, 0.519], ["Hf", 0.1323, 0.624, 0.9386], ["O", 0.8284, 0.7146, 0.8987], ["O", 0.4587, 0.4352, 0.5515], ["O", 0.1435, 0.142, 0.5893], ["O", 0.6813, 0.766, 0.5578], ["O", 0.9602, 0.9372, 0.602], ["O", 0.6511, 0.4675, 0.5428], ["O", 0.1244, 0.9548, 0.8191], ["O", 0.7305, 0.019, 0.8241], ["Hf", 0.293, 0.2771, 0.8757], ["O", 0.9584, 0.829, 0.8729], ["O", 0.6359, 0.4114, 0.6566], ["O", 0.3548, 0.5859, 0.7416], ["O", 0.5214, 0.8629, 0.599], ["Hf", 0.7975, 0.2192, 0.6068], ["O", 0.3435, 0.4218, 0.6901], ["O", 0.0013, 0.7316, 0.9523], ["O", 0.1077, 0.5982, 0.9968], ["O", 0.2189, 0.7481, 0.947], ["O", 0.8931, 0.1741, 0.9117], ["O", 0.5804, 0.7854, 0.9353], ["O", 0.322, 0.258, 0.6169], ["O", 0.1314, 0.3661, 0.5747], ["O", 0.8473, 0.3671, 0.7927], ["O", 0.376, 0.0251, 0.5239], ["O", 0.5543, 0.8152, 0.854], ["Hf", 0.236, 0.5147, 0.7133], ["O", 0.6548, 0.1801, 0.8824], ["O", 0.1357, 0.9646, 0.5604], ["O", 0.871, 0.111, 0.6974], ["O", 0.1949, 0.7755, 0.804], ["O", 0.5051, 0.2361, 0.9457], ["O", 0.871, 0.741, 0.6114], ["O", 0.5729, 0.0286, 0.5364], ["O", 0.3217, 0.8117, 0.7481], ["O", 0.7057, 0.1589, 0.6444], ["O", 0.3825, 0.6356, 0.8104], ["Ti", 0.5662, 0.975, 0.7286], ["Hf", 0.0224, 0.2679, 0.8951], ["O", 0.0491, 0.5221, 0.5224], ["O", 0.803, 0.6144, 0.5437], ["O", 0.4661, 0.8525, 0.5275], ["O", 0.6693, 0.7328, 0.6364], ["O", 0.0026, 0.2675, 0.7296], ["O", 0.7461, 0.3642, 0.5953], ["Hf", 0.9743, 0.9865, 0.7216], ["O", 0.0777, 0.5044, 0.9033], ["O", 0.9188, 0.4681, 0.5876], ["O", 0.0837, 0.8725, 0.7426], ["Hf", 0.0935, 0.1066, 0.8233], ["O", 0.1032, 0.2824, 0.6504], ["Hf", 0.4719, 0.3092, 0.805], ["O", 0.7666, 0.7663, 0.8207], ["Hf", 0.7059, 0.6984, 0.9397], ["Ti", 0.4523, 0.9623, 0.5676], ["Ti", 0.8786, 0.7234, 0.8465], ["O", 0.7805, 0.0012, 0.9011], ["O", 0.3707, 0.0179, 0.8888], ["Hf", 0.5058, 0.561, 0.7701], ["O", 0.72, 0.1926, 0.5519], ["Hf", 0.3998, 0.4968, 0.9357], ["O", 0.1703, 0.6479, 0.7465], ["O", 0.0692, 0.0981, 0.6948], ["Ti", 0.9776, 0.5864, 0.6894], ["O", 0.5774, 0.8955, 0.6847], ["O", 0.9776, 0.22, 0.832], ["Ti", 0.0514, 0.4823, 0.5717], ["O", 0.5208, 0.5225, 0.7125], ["O", 0.1483, 0.3106, 0.8639], ["O", 0.9992, 0.746, 0.809], ["O", 0.3468, 0.9618, 0.8074], ["O", 0.4686, 0.4636, 0.8154], ["O", 0.6275, 0.6191, 0.8934]]}, "definitions": "The barrier for holes is the channel's valence edge less the insulator's, and that for electrons is the insulator's conduction edge less the channel's. By our own rule, the glass's valence edge passes over one filled level for every 20 anions, which in oxides usually puts it 0.2 to 0.7 eV under the highest, and with nitrogen can put it further. Its conduction edge passes over up to as many empty levels that are spread over fewer than ten atoms.", "notes_on_the_results": {"caveats": ["The channel has next to no gap in this calculation, and any that the real one has would lower the barrier for electrons."]}, "run_times": ["r²SCAN and HSE06 on the channel's crystal in our DFT code (8 atoms): 59 s on 16 vCPUs (AMD EPYC).", "melt, quench and vibrations of the glass with PET-MAD, 6 runs (102 atoms): 1,561 to 2,541 s each on 4 vCPUs (AMD EPYC).", "r²SCAN relaxation of the glass in our DFT code, 6 runs (102 atoms): 176 to 588 s each on 16 vCPUs (AMD EPYC).", "levels of the glass in our DFT code, once with HSE06 and twice with dielectric-dependent PBE0, 6 runs (102 atoms): 340 to 670 s each on 16 vCPUs (AMD EPYC).", "melt and quench of the insulator on the channel with PET-MAD, 10 runs (280 atoms): 1,300 to 1,727 s each on 16 vCPUs (AMD EPYC, Intel Xeon).", "r²SCAN relaxation of the stack in our DFT code, 10 runs (280 atoms): 695 to 1,142 s each on 16 vCPUs (AMD EPYC, Intel Xeon)."]}